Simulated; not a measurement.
{"formula": "Cr2SnTeO8", "space_group": "Cmmm", "property": "Mössbauer parameters", "of": {"nucleus": "119Sn"}, "method": {"name": "r²SCAN", "program": "dft", "known_error": "In our tests its isomer shifts missed 27 measured ones by 0.12 mm/s on average, and its splittings were typically a quarter off, and too large for tin(II)."}, "notes": ["Those differ slightly, which adds to the error of any difference between the runs, and can by itself fail a check.", "The parameters are for atoms at rest. Velocities are for the γ ray of 23.87 keV. They are calculated without the U, on the structure and in the magnetic order that r²SCAN+U gave. The splitting has the sign of eQVzz, for the excited level's tabulated quadrupole moment Q of −132 mb (Stone, IAEA, INDC(NDS)-0833, 2021).", "The hyperfine field rests on the calculated magnetic order, leaves out its orbital and dipolar parts, and isn't given as a value. At Sb in Pd₂MnSb it was 15% too large (Phys. Rev. C 13, OSTI 7362589).", "The isomer shift is against CaSnO₃ or SnO₂, from the density at the nucleus by a straight line that is fitted to the measured shifts of 27 sites. How well it ranks similar crystals hasn't been tested.", "Spin–orbit coupling is left out, which can move the gradients at and beside Sn and Te. In our tests it moved some heavy elements' by next to nothing, and Bi's in Bi₂Se₃ by over half.", "The gradients are those of the magnetic state, whose order, uneven filling of the orbitals or slight distortion can give a site a gradient or an asymmetry that the structure's symmetry forbids.", "Where the asymmetry is near 1, the signs and Vzz's axis say little.", "The remaining notes are on the crystal's structure and ground state.", "In our tests on oxides, the gap in r²SCAN with a U missed measured ones by 0.5 eV on average, and was about as often too wide as too narrow.", "r²SCAN+U can choose the wrong magnetic order, or give one to a crystal that really has none."], "values": {"sites": {"Sn": {"isomer_shift_mm_per_s": 0.15, "quadrupole_splitting_mm_per_s": -1.4, "Vzz_1e21_V_per_m2": 14.7, "asymmetry": 0.97, "Vzz_axis": "along b", "contact_hyperfine_field_T": null}}}, "structure": {"cell": {"a": 6.409, "b": 6.563, "c": 6.199}, "sites": [["Cr", "4k", 0, 0, 0.2492], ["Sn", "2b", 0.5, 0, 0], ["Te", "2c", 0.5, 0, 0.5], ["O", "4g", 0.1885, 0, 0], ["O", "4h", 0.2008, 0, 0.5], ["O", "8n", 0, 0.3051, 0.2651]], "relaxed_in": "r²SCAN+U (U = 1 eV on Cr)", "starting_structure": "a calculated one from the Alexandria database"}, "ground_state": {"method": "r²SCAN+U", "program": "dft", "energy_above_hull_meV_per_atom": 44, "magnetic_order": "antiferromagnetic"}, "notes_on_the_results": {"notes": ["At Sn the calculation gives a contact hyperfine field of zero.", "By Löwdin's projections, Sn's valence shell holds 0.83 s and 1.46 p electrons, of which the p orbital along the axis of Vzz holds 0.46 electrons, and the two across it 0.50 each on average. These counts move charge from anions to cations, so they compare only between sites with like neighbours, and to about 0.03 electron. In our tests an imbalance of under 0.2 electron followed the gradient poorly. In a few test crystals an s electron was worth about +3.6 mm/s of shift, and a p electron −0.4."]}, "run_times": {"this_property": ["r²SCAN single point (24 atoms, 32 k-points, spin-polarised): 25 s on 4 vCPUs (Intel Xeon Platinum 8259CL).", "r²SCAN single point (24 atoms, 144 k-points, spin-polarised): 19 s on 16 vCPUs (AMD EPYC).", "r²SCAN single point with electric field gradients (24 atoms, 144 k-points, spin-polarised): 18 s on 16 vCPUs (AMD EPYC).", "r²SCAN single point (24 atoms, 144 k-points, spin-polarised): 27 s on 16 vCPUs (AMD EPYC).", "Together these used 19 vCPU-minutes."]}}